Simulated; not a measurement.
{"molecule": "TaH4", "what": "How tantalum tetrahydride ionises, takes up an electron and breaks into ions, in the gas", "formula": "H4Ta", "about": "Each species is calculated as one molecule in vacuum, in its lowest form found. Molecules are chosen to fill series, and some have never been made.", "series": ["The ions of MH4, in the gas", "The ions of TaX4, in the gas", "The ions of TaHₙ, in the gas", "The ions of TaH₄₋ₙFₙ, in the gas", "The ions of TaH₄₋ₙClₙ, in the gas", "Ions by the loss of H from MH4, in the gas", "Ions by the loss of X from TaX4, in the gas", "Ions by the loss of H from TaHₙ, in the gas", "Ions by the loss of H from TaH₄₋ₙFₙ, in the gas", "Ions by the loss of H from TaH₄₋ₙClₙ, in the gas"], "method": {"program": "PySCF 2.15.1, with density fitting. Our own code converges most of its orbitals, by direct minimisation, moves the atoms, and does some of its sums in a faster order.", "structures": "Relaxed in ωB97X-D3(BJ) and def2-TZVP (def2-SVP on C and H past 12 atoms), with core potentials beyond Kr, and with diffuse s and p functions for an anion. Differences of its forces gave the harmonic vibrations. Hirshfeld's charges and spins rest on spherical, spin-restricted Hartree–Fock atoms in their ground configurations, with fractional fillings.", "search": "A neutral's shapes, conformers and spins were searched with the learned potential OrbMol-v2, and then with DFT. Each ion was relaxed in its likely spins, first in def2-SVP, from the neutral's structure, from forms that the potential proposed and, with up to 8 atoms, from stretched and bent ones. It's the lowest form that any start reached, even if its bonds changed. Other isomers weren't searched for, and may lie lower.", "energies": "Differences of single points on those structures, with all electrons and scalar relativity (X2C), in x2c-TZVPPall with diffuse s, p and d functions (on H, x2c-TZVPall with a diffuse s). Each electronic state is the lowest found in ωB97X-D3(BJ), and the other methods start from it. Open shells are unrestricted, and so is a singlet where that was found to lower it. The main method is ωB97M-V, whose VV10 term is added after convergence, and B2GP-PLYP is a double hybrid. Each species has the spin that is lowest in ωB97M-V, unless all three other functionals put another lower. PBE0, and r²SCAN more so, tend to spread a hole or an extra electron too widely, which makes such ions too stable. An anion counts only if it holds its electron, in ωB97M-V and at its own structure, since the energy of one that doesn't depends on the basis.", "CCSD(T)": "On BHandHLYP's determinant of the same state, in x2c-QZVPPall with diffuse s to f functions (on H, x2c-TZVPPall with diffuse s and p). The empty orbitals are cut to the natural ones with fillings over about 10⁻⁴, and MP2 adds the rest. The valence is correlated, with the outer core of groups 1 to 12 and the filled d shell of groups 13 and 14. It isn't extrapolated to a complete basis.", "shared_terms": "Every method's value includes the same spin–orbit shift, from two-component X2C with Boettger's screening, in a split-valence basis, with 30% exact and 70% non-collinear Slater exchange, whose spin part is scaled where a transition metal's spin would otherwise change. In tests that scaling itself lowered a state by up to 0.14 eV (2% of an ionisation energy), and which states had it isn't recorded. The shift can also miss much of a degenerate level's lowering, which matters most in small radicals of heavy metals. Adiabatic values and thresholds are for 0 K, with the same unscaled zero-point energies. Vertical ones have none. An affinity is positive where the anion lies below the neutral.", "neutrals_whose_search_was_refined_in_PBE0-D3(BJ)_in_dft": ["TaH4", "TaH3"]}, "checks_against_measurements": ["On 24 measured vertical ionisation energies of transition metals' compounds (d⁰ and d¹⁰ halides and oxides, metallocenes and two carbonyls), ωB97M-V is off by a mean of 0.22 eV (2.3%), which passes the limit of 5% that was set beforehand, as do its trends. It had no case like this one, so this counts as unchecked.", "On 23 measured adiabatic ionisation energies of transition metals' compounds (small oxides, carbonyls, Cp compounds and three monofluorides), ωB97M-V is off by a mean of 0.22 eV (2.9%), which passes the limit of 5% that was set beforehand, as do its trends. It had no case like this one, so this counts as unchecked.", "On 36 measured adiabatic electron affinities of transition metals' compounds (mostly oxides and carbonyls, with only two halides), ωB97M-V is off by a mean of 0.20 eV (9.8%), which passes the limit of 12% that was set beforehand, as do its trends. It had no case like this one, so this counts as unchecked.", "On 14 measured vertical detachment energies (two thirds of them of metal halides' closed-shell anions), ωB97M-V is off by a mean of 0.13 eV (2.7%), but that is too few to judge. It gave no value for 1 more. Its mean signed error is -2.0%, and its largest is 0.22 eV. Its differences between related molecules are 17% off, and 5 of the 5 that are clearly not zero have the right sign. The other methods' mean errors are PBE0-D3(BJ) 11.1% on 14, r²SCAN-D4 15.0% on 14, B2GP-PLYP-D3(BJ) 5.4% on 14, CCSD(T) 1.2% on 14.", "On 16 measured thresholds of dissociative ionisation (of halomethanes, three hydrides and three carbonyls), ωB97M-V is off by a mean of 0.25 eV (2.1%), which passes the limit of 3% that was set beforehand, as do its trends. It had no case like this one, so this counts as unchecked.", "Vertical affinities and the other thresholds have no check of their own."], "check_of_the_search": "120 of these molecules, of up to 25 atoms, were drawn at random and calculated again from other starts, with twice the search. Of 63 main-group ones, 59 kept their ionisation energies and adiabatic affinity within 0.05 eV (about 0.5% of an ionisation energy), and in 1 a value changed by over 0.2 eV or only one search found the ion. Of 57 with a transition metal, 54 kept their ionisation energies and adiabatic affinity within 0.05 eV (about 0.5% of an ionisation energy), and in none a value changed by over 0.2 eV or only one search found the ion.", "check_in_a_second_code": "Psi4 1.11 repeated ωB97M-V's single points for 56 small molecules drawn at random, from its own first guess and with no search for the electronic state. Of 99 adiabatic ionisation energies and affinities, 88 agree within 0.02 eV (about 0.2% of an ionisation energy, or 1% of an affinity), and 9 differ by over 0.1 eV. In 8 of those Psi4's total energies are the higher, as they would be if it stopped in a higher state. The median difference is 0.3 meV. ", "ionisation": {"vertical_ionisation_energy": {"eV": {"ωB97M-V": 7.94, "PBE0-D3(BJ)": 7.91, "r²SCAN-D4": 7.9, "B2GP-PLYP-D3(BJ)": 7.85, "CCSD(T)": 7.84}, "agreement": "They agree on its sign, and span 0.10 eV (1% of ωB97M-V's).", "of_which_eV": {"spin–orbit": 0.0}}, "adiabatic_ionisation_energy": {"eV": {"ωB97M-V": 7.9, "PBE0-D3(BJ)": 7.89, "r²SCAN-D4": 7.88, "B2GP-PLYP-D3(BJ)": 7.83, "CCSD(T)": 7.85}, "agreement": "They agree on its sign, and span 0.07 eV (1% of ωB97M-V's).", "of_which_eV": {"zero-point": 0.08, "spin–orbit": -0.02}}, "the_ion's_relaxation_from_the_neutral's_structure_in_ωB97M-V_eV": -0.11, "the_orbital_that_is_emptied_in_ωB97M-V": {"percent_on": {"Ta 5d": 97}, "rms_radius_Å": 1.3, "without_that_electron_it_is_a": "singlet"}}, "attachment": {"vertical_electron_affinity": {"eV": {"ωB97M-V": 1.14, "PBE0-D3(BJ)": 1.16, "r²SCAN-D4": 1.25, "B2GP-PLYP-D3(BJ)": 1.05, "CCSD(T)": 1.11}, "agreement": "They agree on its sign, and span 0.20 eV (18% of ωB97M-V's).", "of_which_eV": {"spin–orbit": 0.01}}, "adiabatic_electron_affinity": {"eV": {"ωB97M-V": 1.28, "PBE0-D3(BJ)": 1.29, "r²SCAN-D4": 1.37, "B2GP-PLYP-D3(BJ)": 1.18, "CCSD(T)": 1.27}, "agreement": "They agree on its sign, and span 0.19 eV (15% of ωB97M-V's).", "of_which_eV": {"zero-point": 0.09, "spin–orbit": -0.01}}, "anion's_vertical_detachment_energy": {"eV": {"ωB97M-V": 1.43, "PBE0-D3(BJ)": 1.42, "r²SCAN-D4": 1.5, "B2GP-PLYP-D3(BJ)": 1.32, "CCSD(T)": 1.37}, "agreement": "They agree on its sign, and span 0.18 eV (13% of ωB97M-V's).", "of_which_eV": {"spin–orbit": 0.01}}, "the_ion's_relaxation_from_the_neutral's_structure_in_ωB97M-V_eV": -0.07, "the_extra_electron's_orbital_in_the_relaxed_anion_in_ωB97M-V": {"percent_on": {"Ta 5d": 99}, "rms_radius_Å": 1.4, "without_that_electron_it_is_a": "doublet"}}, "breaking": {"a_threshold_is": "The least energy that an electron has to bring, for two parts at rest in their lowest forms. An ion can appear later than that, since no barrier or rate of breaking is calculated, and attachment happens only at the molecule's resonances, which aren't calculated either. A negative threshold means that the step gives out energy. To break a bond into neutrals or an ion pair, an electron usually has to excite the molecule first, which can take several eV more than the energy given. Only the breaks that are listed were calculated, and another, such as one within a ligand or the loss of H2 or HX, may need less.", "breaks": [{"parts": [{"species": "TaH3", "name": "tantalum trihydride", "spins": {"TaH3": "triplet", "TaH3⁺": "doublet", "TaH3⁻": "quartet"}, "in_ωB97M-V_eV": {"adiabatic ionisation energy": 7.74, "adiabatic electron affinity": 0.85}}, {"species": "H", "name": "hydrogen atom", "spins": {"H": "doublet", "H⁺": "singlet", "H⁻": "singlet"}, "in_ωB97M-V_eV": {"adiabatic ionisation energy": 13.45, "adiabatic electron affinity": 0.76}}], "thresholds": [{"bond dissociation energy at 0 K": "TaH4 → TaH3 + H", "eV": {"ωB97M-V": 3.05, "PBE0-D3(BJ)": 2.9, "r²SCAN-D4": 2.94, "B2GP-PLYP-D3(BJ)": 2.97, "CCSD(T)": 3.0}, "agreement": "They agree on its sign, and span 0.15 eV (5% of ωB97M-V's).", "of_which_eV": {"zero-point": -0.21, "spin–orbit": -0.1}}, {"dissociative ionisation": "e⁻ + TaH4 → TaH3⁺ + H + 2 e⁻", "eV": {"ωB97M-V": 10.79, "PBE0-D3(BJ)": 10.71, "r²SCAN-D4": 10.76, "B2GP-PLYP-D3(BJ)": 10.68, "CCSD(T)": 10.76}, "agreement": "They agree on its sign, and span 0.11 eV (1% of ωB97M-V's).", "of_which_eV": {"zero-point": -0.14, "spin–orbit": -0.07}, "dissociation_energy_of_TaH4⁺_into_these_in_ωB97M-V_eV": 2.89}, {"dissociative ionisation": "e⁻ + TaH4 → TaH3 + H⁺ + 2 e⁻", "eV": {"ωB97M-V": 16.5, "PBE0-D3(BJ)": 16.54, "r²SCAN-D4": 16.54, "B2GP-PLYP-D3(BJ)": 16.55, "CCSD(T)": 16.61}, "agreement": "They agree on its sign, and span 0.11 eV (1% of ωB97M-V's).", "of_which_eV": {"zero-point": -0.21, "spin–orbit": -0.1}, "dissociation_energy_of_TaH4⁺_into_these_in_ωB97M-V_eV": 8.6}, {"dissociative attachment": "e⁻ + TaH4 → TaH3⁻ + H", "eV": {"ωB97M-V": 2.2, "PBE0-D3(BJ)": 1.98, "r²SCAN-D4": 1.97, "B2GP-PLYP-D3(BJ)": 2.21, "CCSD(T)": 2.14}, "agreement": "They agree on its sign, and span 0.24 eV (11% of ωB97M-V's).", "of_which_eV": {"zero-point": -0.27, "spin–orbit": 0.0}, "dissociation_energy_of_TaH4⁻_into_these_in_ωB97M-V_eV": 3.49}, {"dissociative attachment": "e⁻ + TaH4 → TaH3 + H⁻", "eV": {"ωB97M-V": 2.29, "PBE0-D3(BJ)": 2.32, "r²SCAN-D4": 2.26, "B2GP-PLYP-D3(BJ)": 2.46, "CCSD(T)": 2.28}, "agreement": "They agree on its sign, and span 0.20 eV (9% of ωB97M-V's).", "of_which_eV": {"zero-point": -0.21, "spin–orbit": -0.1}, "dissociation_energy_of_TaH4⁻_into_these_in_ωB97M-V_eV": 3.57}, {"ion pair": "e⁻ + TaH4 → TaH3⁺ + H⁻ + e⁻", "eV": {"ωB97M-V": 10.03, "PBE0-D3(BJ)": 10.12, "r²SCAN-D4": 10.08, "B2GP-PLYP-D3(BJ)": 10.17, "CCSD(T)": 10.04}, "agreement": "They agree on its sign, and span 0.14 eV (1% of ωB97M-V's).", "of_which_eV": {"zero-point": -0.14, "spin–orbit": -0.07}}]}], "notes": ["In ωB97M-V the lowest dissociative ionisation here is e⁻ + TaH4 → TaH3⁺ + H + 2 e⁻, at 10.79 eV. It's the lowest in the other methods too.", "In ωB97M-V the lowest dissociative attachment here is e⁻ + TaH4 → TaH3⁻ + H, at 2.20 eV. It's the lowest in the other methods too."]}, "structures": [{"species": "TaH4", "spin": "doublet", "⟨S²⟩_in_ωB97M-V": 0.75, "in_ωB97X-D3(BJ)": {"parts": [{"part": "Ta", "count": 1, "Hirshfeld_charge_e": 0.59, "Hirshfeld_spin": 0.94}, {"part": "H", "count": 4, "distances_Å": {"Ta–H": 1.774}, "Hirshfeld_charge_e": -0.15, "Hirshfeld_spin": 0.02}], "angles_degrees": {"H–Ta–H": [106, 111]}, "zero_point_energy_eV": 0.638, "harmonic_wavenumbers_cm⁻¹": "496 504 531 531 701 1861 1861 1873 1930", "atoms_Å": "Ta 0.000 0.000 0.000; H 0.643 -1.405 -0.871; H 1.027 1.428 -0.228; H -0.041 -0.286 1.750; H -1.629 0.263 -0.651"}}, {"species": "TaH4⁺", "spin": "singlet", "spins_relaxed": ["singlet", "triplet"], "starts_relaxed": {"by the learned potential": 24, "by DFT": 9}, "in_ωB97X-D3(BJ)": {"parts": [{"part": "Ta", "count": 1, "Hirshfeld_charge_e": 1.16}, {"part": "H", "count": 4, "distances_Å": {"Ta–H": 1.728}, "Hirshfeld_charge_e": -0.04}], "angles_degrees": {"H–Ta–H": [109, 110]}, "zero_point_energy_eV": 0.722, "harmonic_wavenumbers_cm⁻¹": "626 626 627 781 781 2049 2049 2049 2063", "atoms_Å": "Ta 0.000 0.000 0.000; H 0.325 -1.470 -0.848; H 1.413 0.995 -0.008; H -0.441 -0.358 1.632; H -1.297 0.838 -0.775"}}, {"species": "TaH4⁻", "spin": "triplet", "⟨S²⟩_in_ωB97M-V": 2.01, "spins_relaxed": ["singlet", "triplet"], "electronic_energies_of_other_low_spins_over_this_one_eV": {"singlet": {"ωB97M-V": 0.31, "PBE0-D3(BJ)": 0.34, "r²SCAN-D4": 0.39, "B2GP-PLYP-D3(BJ)": 0.31, "note": "This is a mixture of spins (⟨S²⟩ is 1.00 in ωB97M-V), so the pure singlet's gap may differ much. It's probably about twice as large."}}, "starts_relaxed": {"by the learned potential": 40, "by DFT": 16}, "in_ωB97X-D3(BJ)": {"parts": [{"part": "Ta", "count": 1, "Hirshfeld_charge_e": -0.02, "Hirshfeld_spin": 1.85}, {"part": "H", "count": 4, "distances_Å": {"Ta–H": 1.851}, "Hirshfeld_charge_e": -0.25, "Hirshfeld_spin": 0.04}], "angles_degrees": {"H–Ta–H": [109, 110]}, "zero_point_energy_eV": 0.544, "harmonic_wavenumbers_cm⁻¹": "397 399 534 535 536 1565 1566 1567 1681", "atoms_Å": "Ta 0.000 0.000 0.000; H -0.828 0.663 -1.517; H 0.853 -1.589 -0.415; H -1.269 -0.296 1.316; H 1.243 1.224 0.616"}}], "run_times": ["ωB97X-D3(BJ) relaxations of a neutral species, with its vibrations, and its single points in four functionals and with spin–orbit coupling, and its ions at that structure, its Hartree–Fock orbitals and its dipole in small fields, in PySCF, 3 runs (1 to 5 atoms): 6 to 240 s each on 4 vCPUs (AMD EPYC).", "CCSD(T) in a quadruple-zeta basis, in PySCF, 9 runs (1 to 5 atoms): 4 to 146 s each on 4 vCPUs (AMD EPYC).", "search over the ions' shapes, conformers and spins, with the learned potential OrbMol-v2, 2 runs (4 to 5 atoms): 20 to 25 s each on 4 vCPUs (AMD EPYC).", "ωB97X-D3(BJ) relaxations of a cation, with its vibrations, and its single points in four functionals and with spin–orbit coupling, in PySCF, 3 runs (1 to 5 atoms): 4 to 195 s each on 4 vCPUs (AMD EPYC).", "ωB97X-D3(BJ) relaxations of an anion, with its vibrations, and its single points in four functionals and with spin–orbit coupling, in PySCF, 3 runs (1 to 5 atoms): 4 to 297 s each on 4 vCPUs (AMD EPYC)."]}